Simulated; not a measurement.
{"property": "XPS core-level shifts at a defect", "host": "zinc-blende GaAs", "formula": "GaAs", "space_group": "F-43m", "defect": "B on a site of Ga next to Cu on a site of Ga", "symbol": "B_Ga–Cu_Ga(-2)", "charge": -2, "series": ["Core-level shifts of B in zinc-blende GaAs", "Core-level shifts of Cu in zinc-blende GaAs", "Core-level shifts of the host's atoms around a guest on a site of Ga next to Cu on a site of Ga in zinc-blende GaAs"], "method": "Every value is calculated by DFT, and not measured, in the plane-wave PAW program VASP 6.6.1. The cell has 216 sites, on a lattice from r²SCAN in our DFT code, with one mean-value k-point, a cutoff of 410 eV, a finer grid for the density than usual and the PAW files As_GW, B_GW, Cu and Ga_GW. The start is the lowest state of this charge in an earlier search of many sites, shapes and spins, in r²SCAN and HSE06. Its relaxation is in the meta-GGA r²SCAN, as a closed shell. That state's bonds, charges and core levels are used to choose at most three atoms, within 5.5 Å of the defect. On that structure, r²SCAN, the screened hybrid HSE06 and the GGA PBEsol give each one's binding energy as the difference of two total energies (ΔSCF), without and with a whole core hole. Its electron leaves the cell, the valence electrons relax, and the atoms and the other core electrons are held. The hole has no spin, and there is no spin–orbit coupling. Such an energy holds a constant of the PAW file, so only its shift is given, from a reference in the same supercell. Our own code aligns each cell with the perfect one by its far atoms' core levels, and takes out the potential of a charged defect's images, as Kumagai and Oba's point charges (Phys. Rev. B 89, 195205) in the crystal's calculated static permittivity. Bader charges are from critic2, with the smooth valence density summed in the whole density's basins, so they can differ from all-electron ones. The warm-ups start from neutral atoms' density, which in a charged cell draws a harmless warning from VASP's mixer (BRMIX).", "definitions": "A positive shift is to a higher binding energy. It's that between two peaks of one sample, with one Fermi level, in the limit of few defects. A defect that moves the Fermi level also moves all the peaks together, which isn't counted. A charged defect's own potential is counted, with no screening by free carriers or by a nearby defect of the other sign. The initial-state part is from the Kohn–Sham core level in the ground state, and the screening part is the rest, which is negative where the electrons screen the hole better than at the reference. The final state is the one that an SCF with a closed shell reached, and there are no satellites, widths or intensities. Few atoms lie beside a dilute defect, so a shift doesn't show that its peak could be seen. A small v is a vacancy.", "lab_check": "This method missed its lab check, whose mark was a mean miss of 25%. On 36 shifts of a host's atom with one or two known bonds changed, r²SCAN's mean miss was 0.63 eV, or 56% of the measured shifts' mean size (59% in HSE06 and 52% in PBEsol). Of the 34 that were measured at 0.3 eV or more, it gave 33 the right sign and 1 almost no shift, but it gave the smaller shift of Si–H in silicon the wrong sign. All are lines of O, C, Si, Ge or As, so no metal's line was checked, and none was measured at a lone defect in a bulk crystal. They are of the same bond at a surface, at an interface or in a film, where its strain, screening and charge differ. Our shift was too large in 13 of the 14 where our defect was charged (mostly O–H), and too small in 15 of the 22 where it was neutral. On 6 shifts between two forms of a guest, mostly in heavily doped or implanted samples, r²SCAN's mean miss was 2.55 eV (89%), with every sign right. Most of that miss is from two shifts in SiO₂ between forms of opposite charge, which it made about 2.5 times too large.", "known_error": "In our tests in r²SCAN, a cell about twice as large moved 35 shifts at 16 charged defects by a mean 0.02 eV (1.5% of their mean size) and at most 0.08, and 12 shifts at 6 neutral ones by a mean 0.04 eV (6%) and at most 0.15, at a deep defect in silicon. A cutoff of 600 eV with harder PAW files for the light elements moved 20 shifts by a mean 0.01 eV (0.7%). Like atoms' core levels in the perfect cells differ by up to 0.04 eV, and mostly by under 0.01, so a shift of under 0.1 eV means little. Searching 61 defects again, with three times the random moves, found a lower state at 7 of their 183 stable charges (4%).", "notes": ["With one k-point, atoms that should be alike beside a deep defect in silicon can differ in their places and shifts, and the most shifted of them is the one given. This host's narrow gap probably gives it the same error.", "In our test on one pair of gas molecules, the frozen core of this PAW file for B made the B 1s shift 7% larger than all-electron ΔSCF's in PySCF.", "This PAW file for As freezes the shallow 3d shell that holds the hole, which can put its shifts off, above all beside O or F. "], "lines": [{"line": "B 1s", "atom": "B1", "which": "the defect's own B", "neighbours_in_r²SCAN": "4 As at 2.14 to 2.18 Å", "Bader_charge_in_r²SCAN_e": 0.23, "against": "the line of B_Ga(0) in the same crystal", "shift_eV": {"r²SCAN": -0.6, "HSE06": -0.6, "PBEsol": -0.56}, "agreement_between_methods": "The three methods agree on the sign. They span 0.04 eV, or 7% of their mean size.", "parts_in_r²SCAN_eV": {"initial_state": -0.6, "screening": 0.0}, "alignment_and_images_included_in_r²SCAN_eV": -0.34, "reference_sites_in_r²SCAN": [{"neighbours": "4 As at 2.17 Å", "Bader_charge_e": 0.25}]}, {"line": "Cu 2p", "atom": "Cu2", "which": "the defect's own Cu", "neighbours_in_r²SCAN": "4 As at 2.36 to 2.38 Å", "Bader_charge_in_r²SCAN_e": 0.19, "against": "the line of Cu_Ga(-2) in the same crystal", "shift_eV": {"r²SCAN": -0.01, "HSE06": -0.01, "PBEsol": -0.01}, "agreement_between_methods": "The three methods agree that it's within 0.1 eV of zero. They span 0.00 eV.", "parts_in_r²SCAN_eV": {"initial_state": -0.03, "screening": 0.02}, "alignment_and_images_included_in_r²SCAN_eV": -0.02, "reference_sites_in_r²SCAN": [{"neighbours": "4 As at 2.35 to 2.36 Å", "Bader_charge_e": 0.18}]}, {"line": "As 3d", "atom": "As3", "which": "the As whose bonds the defect changes most, or one of several such, which is on or near a site of its own, 2.1 Å from the nearest part of the defect", "neighbours_in_r²SCAN": "1 B at 2.14 Å, 1 Cu at 2.38 Å and 2 Ga at 2.45 to 2.46 Å", "Bader_charge_in_r²SCAN_e": -0.45, "against": "the line of As in the perfect crystal", "shift_eV": {"r²SCAN": -0.7, "HSE06": -0.74, "PBEsol": -0.64}, "agreement_between_methods": "The three methods agree on the sign. They span 0.10 eV, or 14% of their mean size.", "parts_in_r²SCAN_eV": {"initial_state": -0.72, "screening": 0.02}, "alignment_and_images_included_in_r²SCAN_eV": -0.37, "reference_sites_in_r²SCAN": [{"neighbours": "4 Ga at 2.45 Å", "Bader_charge_e": -0.67}]}], "structure_in_r²SCAN": {"shape": "One B lies on a 4-fold site of Ga, with 4 As at 2.14 to 2.18 Å. One Cu lies on a 4-fold site of Ga, with 4 As at 2.36 to 2.38 Å. Those two atoms are 3.89 Å apart.", "largest_force_eV_per_Å": 0.03, "triplet_above_the_closed_shell_at_this_structure_and_k_point_eV": 1.21, "nearest_and_most_shifted_atoms": {"columns": "atom, x, y and z (Å from the defect's middle), Bader charge (e), and initial-state shift (eV; As 3d, B 1s, Cu 2p and Ga 2p) from its own site in the perfect crystal, or for one of the defect's own atoms from its reference. The initial-state shifts of Ga are rough here, with the d shell frozen, which has moved them by up to 0.6 eV, or more than their size", "rows": ["B1 -1.375 -0.005 1.378 +0.23 -0.60", "Cu2 1.375 0.005 -1.377 +0.19 -0.03", "As3 -0.100 -1.143 0.091 -0.45 -0.72", "As4 -2.643 -1.224 2.638 -0.54 -0.14", "As5 -0.117 1.285 2.609 -0.54 -0.19", "As6 -2.611 1.282 0.116 -0.54 -0.20", "As7 0.109 1.377 -2.820 -0.58 -0.91", "As8 2.818 1.384 -0.112 -0.59 -0.93", "As9 2.778 -1.311 -2.788 -0.59 -0.88", "Ga10 1.340 -2.689 1.346 +0.65 -0.49", "Ga11 -1.355 -2.691 -1.343 +0.65 -0.49", "Ga12 -1.320 2.762 -1.451 +0.65 -0.49", "Ga13 1.451 2.766 1.318 +0.65 -0.49", "Ga14 -1.365 -2.743 4.140 +0.65 -0.26", "Ga15 -4.144 -2.742 1.359 +0.65 -0.26", "Ga16 1.398 0.022 4.126 +0.65 -0.31", "Ga17 4.259 0.091 1.338 +0.65 -0.58", "Ga18 -1.341 0.086 -4.263 +0.65 -0.57", "Ga19 4.246 -2.757 -1.516 +0.65 -0.57", "Ga20 1.510 -2.761 -4.252 +0.65 -0.57"]}, "references": {"B_Ga(0)": "One B lies on a 4-fold site of Ga, with 4 As at 2.17 Å.", "Cu_Ga(-2)": "One Cu lies on a 4-fold site of Ga, with 4 As at 2.35 to 2.36 Å."}, "primitive_cell_Å": ["2.8340 -2.8341 0.0000", "-2.8340 0.0000 -2.8340", "2.8340 2.8341 0.0000"], "supercell_matrix": [[3, 6, 3], [3, 0, 3], [3, 0, -3]], "nearest_image_Å": 17}, "run_times": ["r²SCAN relaxation in VASP, with core levels and a triplet's single point, 3 runs (216 atoms): 1,408 to 2,976 s each on 16 vCPUs (AMD EPYC).", "r²SCAN relaxation of the perfect cell in VASP, with core levels (216 atoms): 655 s on 16 vCPUs (AMD EPYC).", "r²SCAN single point in VASP, and its Bader charges in critic2, 4 runs (216 atoms): 948 to 1,359 s each on 16 vCPUs (AMD EPYC, Intel Xeon).", "r²SCAN single points without a core hole and with each, in VASP, from a semilocal warm-up, 4 runs (216 atoms): 1,392 to 2,038 s each on 16 vCPUs (AMD EPYC).", "HSE06 single point without a core hole, in VASP, from a semilocal warm-up, 4 runs (216 atoms): 1,531 to 3,090 s each on 16 vCPUs (AMD EPYC).", "HSE06 single point with a core hole, in VASP, from a semilocal warm-up, 6 runs (216 atoms): 1,321 to 3,571 s each on 16 vCPUs (AMD EPYC, Intel Xeon).", "PBEsol single points without a core hole and with each, in VASP, from a semilocal warm-up, 4 runs (216 atoms): 333 to 1,420 s each on 16 vCPUs (AMD EPYC, Intel Xeon).", "PBEsol single point without a core hole, in VASP, from a semilocal warm-up (216 atoms): 140 s on 16 vCPUs (Intel Xeon)."]}